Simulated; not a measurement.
{"formula": "V2O3F3", "space_group": "P1", "property": "a calculation that gave no result", "of": {"calculation": "magnetocrystalline anisotropy", "settings": {"functional": "r2SCAN", "self-consistent": false}}, "method": {"name": "magnetocrystalline anisotropy, for the crystal as relaxed in r²SCAN+U (U = 1 eV on V)", "program": "dft"}, "notes": ["The remaining notes are on the crystal's structure and ground state.", "r²SCAN+U can choose the wrong magnetic order, or give one to a crystal that really has none.", "A U can give moments to a compound with one d electron that really has none, as it does the metal SrVO₃, and VO₂, whose ions really pair."], "caution": "The crystal's structure or ground state is in some doubt; see the notes after the results.", "structure": {"cell": {"a": 5.11, "b": 5.175, "c": 5.269, "alpha": 60.15, "beta": 88.24, "gamma": 59.7}, "sites": [["V", "1a", 0, 0, 0], ["V", "1a", 0.4961, 0.9881, 0.5217], ["O", "1a", 0.146, 0.0537, 0.2204], ["O", "1a", 0.2335, 0.064, 0.7147], ["O", "1a", 0.7937, 0.9183, 0.7086], ["F", "1a", 0.3146, 0.4781, 0.2035], ["F", "1a", 0.6366, 0.4939, 0.7181], ["F", "1a", 0.7194, 0.8965, 0.2228]], "relaxed_in": "r²SCAN+U (U = 1 eV on V)", "starting_structure": "a calculated one from the Materials Project"}, "ground_state": {"method": "r²SCAN+U", "program": "dft", "energy_above_hull_meV_per_atom": 23, "magnetic_order": "antiferromagnetic"}, "notes_on_the_results": {"notes": ["The anisotropy is not settled, since second variation couldn't be solved, and self-consistent runs alone aren't made for an order of so low a symmetry. The finest k-mesh has 60 points, with a smearing of 0.05 eV.", "The remaining notes are on the crystal's structure and ground state.", "Another structure of this formula, one from the Materials Project in space group P1 too but with its atoms arranged differently, lies 11 meV per atom below the crystal."]}, "run_times": {"this_calculation": ["r²SCAN single point with force-theorem magnetic anisotropy, stopped by an error (16 atoms, 60 k-points, spin-polarised): 50 s on 16 vCPUs (AMD EPYC).", "r²SCAN single point (16 atoms, 60 k-points, spin-polarised): 18 s on 16 vCPUs (AMD EPYC).", "pymatgen, Ewald sums of magnetic dipoles: 1 s on 4 vCPUs (AMD EPYC).", "Together these used 18 vCPU-minutes."]}}